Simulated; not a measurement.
{"formula": "CsAuBr3", "space_group": "I4/mmm", "property": "phonon spectrum", "method": {"name": "harmonic phonons by finite displacements in r²SCAN+rVV10", "program": "The DFT code for the forces and phonopy 4.13 for the interpolation, with our own scripts for the force constants and sums", "known_error": "In our tests of r²SCAN on insulators without moments, the highest optical frequency at Γ, without any longitudinal shift, was typically 1.3% from the measured one (91 crystals) and the entropy at 298 K 1.2% (62), with nine in ten within about 6 and 4%, but one soft polar mode was 30% too low."}, "notes": ["The force constants are from frozen waves at 4 distinct wavevectors, on a superlattice that is at least 15 Å across.", "The LO–TO splitting is from Born charges and ε∞ found by perturbation theory with r²SCAN.", "The optical frequencies at Γ are without the shift of the longitudinal modes.", "The sums over the modes are given whether or not the crystal survives to each temperature, and leave out anharmonicity and thermal expansion.", "An instability between the calculated wavevectors could be missed, as could a weak one to a uniform strain.", "The Debye temperature is that of a Debye spectrum with the same mean frequency, and can lie far from the usual one, which rests on the sound waves.", "The dispersion's lines are in the reciprocal axes of the conventional cell, and run from Γ up to the wave that doubles the primitive cell. A point with * is interpolated, which is least sure for the lowest branches, and can make a real mode imaginary. At ζ = 0 the longitudinal modes have their shift for that direction.", "Wavevectors q are in the reciprocal axes of the conventional cell.", "The values leave out spin–orbit coupling."], "caution": "The crystal's structure or ground state is in some doubt; see the notes after the results.", "structure": {"cell": {"a": 7.677, "c": 11.26}, "sites": [["Cs", "4d", 0, 0.5, 0.25], ["Au", "2a", 0, 0, 0], ["Au", "2b", 0, 0, 0.5], ["Br", "4e", 0, 0, 0.2174], ["Br", "8h", 0.2704, 0.2704, 0]], "relaxed_in": "r²SCAN+rVV10", "starting_structure": "a calculated one from the Materials Project"}, "values": {"has_imaginary_modes": false, "highest_frequency_cm-1": 240, "optical_frequencies_at_gamma_cm-1": [37, 37, 37, 40, 40, 40, 42, 44, 44, 59, 59, 67, 69, 72, 72, 82, 82, 92, 98, 107, 107, 136, 164, 201, 225, 225, 235], "highest_longitudinal_frequency_at_gamma_cm-1": 240, "frequencies_at_zone_boundary_cm-1": {"q = (0, 0, 1)": [24, 24, 32, 32, 38, 40, 41, 43, 43, 52, 52, 55, 60, 62, 62, 64, 64, 68, 81, 81, 92, 99, 107, 107, 137, 174, 195, 225, 225, 236], "q = (1/2, 1/2, 0)": [26, 30, 31, 32, 34, 39, 42, 42, 45, 50, 54, 55, 61, 62, 64, 64, 70, 71, 81, 82, 91, 95, 105, 106, 151, 166, 194, 225, 226, 235], "q = (1/2, 0, 1/2)": [30, 32, 34, 34, 42, 43, 44, 47, 48, 49, 50, 50, 55, 57, 59, 61, 64, 73, 81, 82, 93, 96, 103, 105, 158, 185, 189, 220, 226, 236]}, "dispersion_cm-1": {"(ζ, 0, 0)": {"ζ = 0": [0, 0, 0, 37, 37, 37, 40, 41, 41, 42, 44, 45, 59, 63, 67, 69, 72, 72, 82, 83, 92, 98, 107, 108, 136, 164, 201, 225, 226, 235], "ζ = 1/2*": [23, 30, 35, 37, 39, 40, 44, 45, 47, 50, 51, 52, 55, 56, 60, 64, 69, 73, 81, 82, 93, 96, 103, 105, 158, 181, 192, 220, 226, 236], "ζ = 1": [24, 24, 32, 32, 38, 40, 41, 43, 43, 52, 52, 55, 60, 62, 62, 64, 64, 68, 81, 81, 92, 99, 107, 107, 137, 174, 195, 225, 225, 236]}, "(ζ, ζ, 0)": {"ζ = 0": [0, 0, 0, 37, 37, 37, 40, 41, 41, 42, 44, 45, 59, 63, 67, 69, 72, 72, 82, 83, 92, 98, 107, 108, 136, 164, 201, 225, 226, 235], "ζ = 1/4*": [17, 18, 37, 37, 38, 39, 42, 42, 42, 46, 47, 49, 58, 61, 62, 69, 71, 71, 82, 82, 93, 96, 103, 107, 149, 174, 196, 223, 226, 235], "ζ = 1/2": [26, 30, 31, 32, 34, 39, 42, 42, 45, 50, 54, 55, 61, 62, 64, 64, 70, 71, 81, 82, 91, 95, 105, 106, 151, 166, 194, 225, 226, 235]}, "(0, 0, ζ)": {"ζ = 0": [0, 0, 0, 37, 37, 37, 40, 41, 41, 44, 44, 51, 59, 59, 67, 70, 72, 72, 82, 82, 96, 98, 107, 107, 136, 164, 201, 225, 225, 240], "ζ = 1/2*": [16, 16, 36, 36, 36, 37, 40, 42, 42, 48, 48, 52, 59, 60, 60, 67, 68, 68, 81, 81, 94, 99, 107, 107, 136, 169, 198, 225, 225, 239], "ζ = 1": [24, 24, 32, 32, 38, 40, 41, 43, 43, 52, 52, 55, 60, 62, 62, 64, 64, 68, 81, 81, 92, 99, 107, 107, 137, 174, 195, 225, 225, 236]}}, "density_of_states": {"bin_width_cm-1": 20, "percent_of_modes": [1, 19, 26, 14, 13, 7, 0, 3, 3, 4, 0, 10]}, "mean_frequency_cm-1": 88, "mean_frequency_by_element_cm-1": {"Cs": 44, "Au": 96, "Br": 99}, "debye_temperature_of_the_mean_frequency_K": 168, "widest_gap_cm-1": 28, "branch_groups": [{"branches": 18, "range_cm-1": [0, 73], "kinetic_energy_percent": {"Br": 49, "Cs": 33, "Au": 18}}, {"branches": 2, "range_cm-1": [81, 83], "kinetic_energy_percent": {"Br": 68, "Au": 30}}, {"branches": 4, "range_cm-1": [91, 108], "kinetic_energy_percent": {"Br": 75, "Au": 25}}, {"branches": 3, "range_cm-1": [136, 201], "kinetic_energy_percent": {"Br": 99}}, {"branches": 2, "range_cm-1": [220, 226], "kinetic_energy_percent": {"Br": 61, "Au": 39}}, {"branches": 1, "range_cm-1": [235, 240], "kinetic_energy_percent": {"Br": 60, "Au": 40}}], "zero_point_energy_meV_per_atom": 16.3, "vibrational_free_energy_meV_per_atom": {"50 K": 14, "100 K": 3, "200 K": -34, "298 K": -82, "600 K": -275, "1000 K": -591}, "vibrational_entropy_J_per_K_mol_atoms": {"50 K": 13.6, "100 K": 26.7, "200 K": 42.4, "298 K": 52.1, "600 K": 69.3, "1000 K": 82.0}, "isochoric_heat_capacity_J_per_K_mol_atoms": {"50 K": 16.1, "100 K": 21.3, "200 K": 23.8, "298 K": 24.4, "600 K": 24.8, "1000 K": 24.9}, "isochoric_specific_heat_at_298_K_J_per_g_K": 0.214, "mean_on_site_force_constant_N_per_m": {"Cs": 16, "Au": 164, "Br": 65}, "rms_displacement_along_one_axis_at_298_K_Å": {"Cs": 0.188, "Au": 0.127, "Br": 0.168}, "rms_displacement_along_one_axis_at_0_K_Å": {"Cs": 0.056, "Au": 0.038, "Br": 0.056}, "rms_displacement_by_axis_at_298_K_Å": {"Cs": {"c": 0.195, "perpendicular to c": 0.185}, "Au": {"c": 0.124, "perpendicular to c": 0.128}, "Br": {"c": 0.171, "perpendicular to c": 0.167}}}, "ground_state": {"method": "r²SCAN+rVV10", "program": "dft", "energy_above_hull_meV_per_atom": 0, "magnetic_order": "none"}, "notes_on_the_results": {"notes": ["The zone's boundary is listed only where a wave doubles the cell. The softest mode there has 51% of its kinetic energy on Au and 47% on Br, and moves the atoms mostly perpendicular to c. Au moves furthest.", "The remaining notes are on the crystal's structure and ground state.", "In r²SCAN+rVV10, a gap as narrow as this crystal's is often half the real one, or less."]}, "run_times": {"this_property": ["r²SCAN+rVV10 single point (10 atoms, 6×6×6 k-mesh): 25 s on 4 vCPUs (AMD EPYC).", "r²SCAN+rVV10 single point, 31 runs: from 20 s (10 atoms, 6×6×6 k-mesh) to 60 s (20 atoms, 108 k-points) on 16 vCPUs, summing to 18 min.", "r²SCAN DFPT permittivity and Born charges with their ground state (10 atoms, 5×5×5 k-mesh, 14×14×14 k-mesh for the density and further k-points of its own for the field's response): 69 s on 16 vCPUs (AMD EPYC).", "phonopy, phonon spectrum and thermal properties from given force constants (10 atoms): 2 s on 4 vCPUs (Intel Xeon).", "phonopy, phonon density of states from given force constants (10 atoms): 2 s on 4 vCPUs (Intel Xeon).", "phonopy, phonon dispersion from given force constants (10 atoms): 1 s on 4 vCPUs (Intel Xeon).", "Together these used 5.0 vCPU-hours."]}}